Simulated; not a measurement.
{"formula": "CaCu2GaF8", "space_group": "C2/m", "property": "magnetic moments under pressure", "method": {"name": "r²SCAN, from cells of slightly less and more volume with the shape and atoms relaxed, at 0 K", "program": "dft", "known_error": "In our tests of r²SCAN on three strongly magnetic metals, the net moment's fall with pressure was within 12% of the measured one in two of them, but three times too small in YFe₂, and in 29 crystals whose d ln m/d ln V was 1 or more, another meta-GGA found no magnetic order in half, and typically differed by a factor of two in the rest."}, "notes": ["The remaining notes are on the crystal's structure and ground state.", "Without a U, r²SCAN can turn an insulating oxide or halide with moments into a metal.", "r²SCAN can give a metal moments that are too large, or that the real one lacks, and can choose the wrong order."], "caution": "The crystal's structure or ground state is in some doubt; see the notes after the results.", "structure": {"cell": {"a": 6.893, "b": 6.727, "c": 6.633, "beta": 95.32}, "sites": [["Ca", "2a", 0, 0, 0], ["Cu", "4i", 0.4836, 0, 0.7425], ["Ga", "2c", 0, 0, 0.5], ["F", "4i", 0.2755, 0, 0.518], ["F", "4i", 0.3186, 0, 0.0277], ["F", "8j", 0.0042, 0.1909, 0.7129]], "relaxed_in": "r²SCAN", "starting_structure": "a calculated one from the Alexandria database"}, "values": {"log_moment_slope_with_log_volume": -0.02, "hydrostatic_bulk_modulus_GPa": 71.0}, "ground_state": {"method": "r²SCAN", "program": "dft", "energy_above_hull_meV_per_atom": 83, "magnetic_order": "ferromagnetic", "kind_of_order_is_decided_in_this_method": false}, "notes_on_the_results": {"notes": ["With 2% less and more volume (steps of 0.02 in ln V), and the shape and atoms relaxed, in the same magnetic order, the pressure changes by +1.53 and −1.31 GPa, which is a bulk modulus of 71.0 GPa. Each 1% of volume changes a by 0.44%, b by 0.40% and c by 0.20%, and the angles too.", "The integral of the spin density's size, which is 0.09 μB per atom, changes by +0.04% when squeezed and by −0.05% when stretched, so d ln m/d ln V is −0.02. The net moment doesn't change.", "The remaining notes are on the crystal's structure and ground state.", "The magnetic order is undecided, since the lowest states are too close to rank with confidence.", "The ground state's Fermi level lies about 0.2 eV above a gap of about 0.7 eV, with 1 electron between them for every 12 atoms, and about 0.1 eV below a gap of about 1.4 eV, with 1 hole between them for every 12 atoms."]}, "run_times": {"this_property": ["r²SCAN relaxation in a fixed cell, 9 runs (12 atoms, 605 k-points, spin-polarised): from 22 s (1 step) to 48 s (5 steps) on 16 vCPUs (AMD EPYC), summing to 5.1 min."]}}